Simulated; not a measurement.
{"formula": "Ca2HgOsO6", "space_group": "R3", "property": "band gap", "method": {"name": "HSE06, without phonons or spin–orbit coupling", "program": "dft", "known_error": "In our one test on a magnet of a 4d or 5d metal HSE06's gap was about 2 eV wider than the measured one, and in 44 magnetic insulators of 3d metals it missed by 0.7 eV on average."}, "notes": ["Whether the gap is direct is judged in the zone of the magnetic cell, which is twice as large as the crystal's primitive cell and folds its bands.", "Spin–orbit coupling, which is left out, may change this gap.", "An atomic sphere holds only a third to three quarters of a 4d or 5d ion's spin.", "The remaining notes are on the crystal's structure and ground state.", "The magnetic orders were compared without spin–orbit coupling, which is strong on Os, and can change which is lowest.", "r²SCAN can choose the wrong magnetic order, or give one to a crystal that really has none."], "caution": "Some of these results are doubtful; see the notes after them.", "values": {"band_gap_eV": 1.31, "gap_type": "indirect", "least_direct_gap_eV": 1.41, "band_gap_with_spin_orbit_eV": null, "sizes_of_the_largest_moments_within_atomic_spheres_μB": {"Os": 0.81, "O": 0.2}}, "structure": {"cell": {"a": 5.698, "c": 15.478}, "sites": [["Ca", "3a", 0, 0, 0], ["Ca", "3a", 0, 0, 0.485], ["Hg", "3a", 0, 0, 0.2273], ["Os", "3a", 0, 0, 0.7991], ["O", "9b", 0, 0.2843, 0.7406], ["O", "9b", 0.0762, 0.6829, 0.5501]], "relaxed_in": "r²SCAN", "starting_structure": "a calculated one from the Alexandria database"}, "ground_state": {"method": "r²SCAN", "program": "dft", "energy_above_hull_meV_per_atom": 47, "band_gap_eV": 0.26, "band_gap_with_spin_orbit_eV": 0.19, "magnetic_order": "antiferromagnetic", "kind_of_order_is_decided_in_this_method": false}, "notes_on_the_results": {"notes": ["HSE06 can hold up moments and open a false gap in a compound of a 4d or 5d metal that is really a metal, as many ruthenates and molybdates are.", "HSE06 with spin–orbit coupling isn't set up here for magnets. The change that the coupling makes in r²SCAN would leave a gap of 1.23 eV, but what it does to this partly filled shell there needn't hold in HSE06.", "The remaining notes are on the crystal's structure and ground state.", "The magnetic order is undecided, since the states that were compared may fill their orbitals differently.", "In its magnetic order, a distortion strains the crystal by up to 0.7% and shifts atoms by up to 0.06 Å, which is averaged out in the structure that is given."]}, "run_times": {"this_property": ["HSE06 single point with band energies, 3 runs (20 atoms, 24 k-points, spin-polarised): from 46 s (bands at 8 k-points) to 3.2 min (bands at 15 k-points) on 16 vCPUs, summing to 6.3 min."]}}